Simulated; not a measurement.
{"formula": "BaZn2(BO3)2", "space_group": "P2_12_12_1", "property": "dielectric response", "method": {"name": "r²SCAN perturbation theory, at 0 K", "program": "dft", "known_error": "In our tests against measurements, in r²SCAN, electronic permittivities of main-group and closed-shell compounds were typically 4% too high (65 crystals), and static ones under 20 were 4% off (85, mostly measured at room temperature)."}, "notes": ["The indices and the reflectance, at normal incidence, hold well below the gap and above the vibrations, and the polarisability is by Clausius and Mossotti's relation. A single permittivity is a mean over directions, and the single index and the reflectance follow from the mean electronic permittivity. The principal indices are listed lowest first, and the birefringence is their spread.", "Tensors have x along a and y in the plane of a and b, and a Born tensor is that of the atom at its site's listed position, with a row for each direction of the field. An element's sites are numbered in the structure's order.", "The listed frequencies are harmonic, at Γ and transverse, with each degenerate set given once. Stability away from Γ wasn't calculated.", "The static permittivity is for a cell that keeps its shape, so it leaves out any part from a piezoelectric strain.", "The remaining notes are on the crystal's structure and ground state.", "The gap in r²SCAN is typically 20 to 30% too narrow, by our tests."], "values": {"static_permittivity": 11.2, "electronic_permittivity": 3.06, "ionic_permittivity": 8.12, "refractive_index": 1.75, "principal_refractive_indices": [1.718, 1.764, 1.768], "birefringence": 0.05, "reflectance_below_the_gap": 0.074, "electronic_polarisability_Å3_per_formula_unit": 13.5, "static_permittivity_tensor": [[14.2, 0, 0], [0, 10.4, 0], [0, 0, 8.95]], "electronic_permittivity_tensor": [[3.13, 0, 0], [0, 2.95, 0], [0, 0, 3.11]], "born_charges_e": [{"site": "Ba", "mean": 2.72, "tensor": [[2.58, 0.11, 0.06], [0.05, 2.81, -0.01], [0.05, -0.07, 2.77]]}, {"site": "Zn1", "mean": 2.01, "tensor": [[2.01, -0.05, 0.07], [-0.06, 1.89, 0.15], [-0.1, -0.03, 2.13]]}, {"site": "Zn2", "mean": 2.07, "tensor": [[2.14, 0.06, 0.04], [0.13, 2.06, 0.04], [0.05, 0.05, 2.01]]}, {"site": "B1", "mean": 2.03, "tensor": [[2.75, -0.22, -0.04], [-0.17, 1.25, 0.88], [0.2, 1.16, 2.09]]}, {"site": "B2", "mean": 2.06, "tensor": [[2.63, 0.49, 0.56], [0.8, 1.15, -0.72], [0.27, -0.8, 2.41]]}, {"site": "O1", "mean": -1.81, "tensor": [[-1.61, 0.1, 0.28], [0.16, -1.85, -0.47], [0.37, -0.56, -1.96]]}, {"site": "O2", "mean": -1.78, "tensor": [[-1.93, 0.03, -0.69], [0.13, -1.22, -0.28], [-0.53, -0.4, -2.19]]}, {"site": "O3", "mean": -1.8, "tensor": [[-1.69, 0.31, -0.2], [0.28, -1.44, 0.26], [-0.26, 0.41, -2.26]]}, {"site": "O4", "mean": -1.79, "tensor": [[-1.87, -0.18, 0.37], [-0.07, -1.52, 0.45], [0.32, 0.6, -1.98]]}, {"site": "O5", "mean": -1.86, "tensor": [[-2.41, -0.33, -0.03], [-0.51, -1.66, 0.24], [0.01, 0.14, -1.51]]}, {"site": "O6", "mean": -1.86, "tensor": [[-2.59, 0.03, 0.22], [0, -1.46, 0.01], [0.3, 0.06, -1.53]]}], "infrared_active_frequencies_cm-1": [49, 59, 60, 65, 67, 76, 76, 80, 86, 91, 93, 95, 103, 108, 114, 115, 119, 120, 126, 127, 139, 144, 144, 148, 153, 163, 164, 166, 180, 189, 193, 197, 204, 211, 220, 233, 261, 263, 270, 284, 285, 286, 321, 323, 324, 336, 338, 342, 356, 358, 376, 399, 401, 409, 442, 447, 454, 479, 481, 486, 581, 585, 586, 606, 616, 618, 626, 626, 634, 667, 668, 670, 728, 729, 742, 761, 763, 765, 926, 927, 927, 942, 943, 945, 1168, 1173, 1173, 1212, 1213, 1215, 1306, 1309, 1311, 1351, 1360, 1392], "permittivity_that_each_adds": [0.01, 0.21, 0.19, 2.44, 0.0, 0.0, 0.01, 0.44, 0.03, 0.05, 0.6, 0.0, 0.15, 0.02, 0.5, 0.03, 0.01, 0.09, 0.01, 0.01, 0.01, 0.0, 0.0, 0.0, 0.2, 0.0, 0.31, 0.2, 0.23, 0.3, 0.02, 0.02, 0.01, 0.19, 0.07, 0.0, 0.1, 0.02, 0.04, 0.11, 0.02, 0.09, 0.0, 0.43, 0.03, 0.08, 0.0, 0.01, 0.09, 0.01, 0.0, 0.07, 0.0, 0.01, 0.03, 0.06, 0.0, 0.0, 0.0, 0.01, 0.0, 0.0, 0.0, 0.0, 0.0, 0.0, 0.0, 0.0, 0.01, 0.01, 0.0, 0.0, 0.02, 0.06, 0.01, 0.0, 0.0, 0.0, 0.0, 0.0, 0.0, 0.01, 0.0, 0.0, 0.07, 0.02, 0.0, 0.01, 0.1, 0.05, 0.0, 0.0, 0.08, 0.01, 0.02, 0.02], "other_optical_frequencies_cm-1": [58, 62, 66, 74, 93, 94, 112, 128, 138, 164, 170, 178, 195, 253, 283, 324, 334, 357, 397, 451, 468, 581, 606, 633, 667, 730, 761, 926, 945, 1161, 1213, 1300, 1333], "highest_polar_longitudinal_frequency_cm-1": 1410}, "structure": {"cell": {"a": 4.922, "b": 9.307, "c": 12.131}, "sites": [["Ba", "4a", 0.0306, 0.1047, 0.271], ["Zn", "4a", 0.0473, 0.1302, 0.6052], ["Zn", "4a", 0.0497, 0.3417, 0.0314], ["B", "4a", 0.0303, 0.166, 0.8337], ["B", "4a", 0.0598, 0.4105, 0.5067], ["O", "4a", 0.0372, 0.8342, 0.9054], ["O", "4a", 0.0867, 0.9386, 0.0861], ["O", "4a", 0.0997, 0.5932, 0.748], ["O", "4a", 0.1219, 0.7495, 0.5926], ["O", "4a", 0.1692, 0.5394, 0.0128], ["O", "4a", 0.1922, 0.8335, 0.3425]], "relaxed_in": "r²SCAN", "starting_structure": "a measured one from the Crystallography Open Database"}, "ground_state": {"method": "r²SCAN", "program": "dft", "energy_above_hull_meV_per_atom": 5, "magnetic_order": "none"}, "notes_on_the_results": {"notes": ["Of the 8.12 that the ions add to the mean permittivity, 2.44 comes from the vibration at 65 cm⁻¹ (kinetic energy 43% O, 37% Ba and 16% Zn). The lowest vibration that adds 0.1 or more is at 59 cm⁻¹ (56% Ba, 23% Zn and 18% O), and adds 0.21. The polar vibrations' mean frequency, weighted by what each adds and taken over inverse squares, is 91 cm⁻¹.", "The lowest optical vibration's kinetic energy is 47% Ba, 31% O and 18% Zn, and the highest one's 71% B and 29% O."]}, "run_times": {"this_property": ["r²SCAN DFPT Γ-point phonons, permittivity and Born charges with their ground state (44 atoms, 16 k-points, further k-points of its own for the field's response): 2.5 min on 16 vCPUs (AMD EPYC)."]}}